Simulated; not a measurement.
{"formula": "RaSrMnWO6", "space_group": "F-43m", "property": "magnetic ground state among collinear orders", "method": {"name": "r²SCAN+U (U = 1.7 eV on Mn and 3 eV on W)", "program": "dft", "known_error": "On oxides and halides with a U in our tests, it told rightly whether a magnet has a net moment or is an antiferromagnet in 158 of 184, missed measured ordered moments by 0.3 μB on average, and gave an order to 10 of 11 that really have none."}, "notes": ["The moments are spins alone, and a site's is that within a sphere whose radius is about 0.4 of its atom's shortest bond.", "The values with spin–orbit coupling rest on a further run, with no atom moved and the spins started along c. All the others leave it out.", "Nearly all the compounds of Ra from which the hull is built are copies of like elements' compounds, so a missing competing phase is likelier than usual.", "In our tests on oxides of divalent Mn or Ni, the gap in r²SCAN with a U was mostly too narrow, by up to 1.8 eV."], "caution": "Some of these results are doubtful; see the notes after them.", "values": {"magnetic_order": "antiferromagnetic", "kind_of_order_is_decided_in_this_method": true, "net_moment_μB_per_formula_unit": 0.0, "site_moments_μB": {"Mn": [4.24, -4.24]}, "with_spin_orbit": {"sizes_of_spin_moments_μB": {"Mn": 4.23}}, "without_it_on_the_same_k_points": {"sizes_of_spin_moments_μB": {"Mn": 4.24}}, "list_of_orders": [{"order": "the ground state's order (spins opposed in half of the Mn–Mn pairs at 5.80 Å)", "energy_meV_per_magnetic_atom": -8.8}, {"order": "spins opposed in 2/3 of the Mn–Mn pairs at 5.80 Å", "energy_meV_per_magnetic_atom": -6.2}, {"order": "parallel spins", "energy_meV_per_magnetic_atom": 0}]}, "structure": {"cell": {"a": 8.204}, "sites": [["Ra", "4a", 0, 0, 0], ["Sr", "4b", 0.5, 0.5, 0.5], ["Mn", "4c", 0.25, 0.25, 0.25], ["W", "4d", 0.75, 0.75, 0.75], ["O", "24g", 0.5152, 0.25, 0.25]], "relaxed_in": "r²SCAN+U (U = 1.7 eV on Mn and 3 eV on W)", "starting_structure": "a guess, made by putting other elements into another crystal's structure, with its cell estimated from like compounds, by learned potentials and a fit to DFT's volumes"}, "ground_state": {"method": "r²SCAN+U", "program": "dft", "energy_above_hull_meV_per_atom": 29}, "notes_on_the_results": {"notes": ["By their coarse meshes of k-points, the list's energies can be several meV off.", "Spins are opposed in half of the Mn–Mn pairs at 5.80 Å and in all at 8.20 Å. The spins form alternating (111) layers, 4.7 Å apart.", "This is the lowest state found from three collinear starts. The list's distances and energies, per Mn, are from rougher runs with fewer k-points, on the structure relaxed from parallel spins. With the full k-points, and relaxed only where that promised a gain, this state lies 8.8 meV per Mn below parallel spins. Relaxing this order promised next to no gain, so its structure is the one to which the parallel start relaxed."]}}